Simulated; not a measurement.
{"material": "amorphous As₃₁Se₆₉", "nominal_atomic_percent": {"As": 31.0, "Se": 69.0}, "how_its_cells_were_made": "A learned potential (a NEP) cooled 6 melts of about 100 atoms (starting temperature 1200 K) at 0.7 K/ps, under 0.3 GPa, and another, PET-MAD, annealed them. VASP, in r²SCAN+rVV10 without spin, then relaxed each glass's atoms and volume at 0 K. The melts were cooled under a load, which was chosen to bring six trial glasses near their measured densities. So fast a quench leaves more disorder than a real glass has, and the composition may really crystallise or unmix.", "cells": 6, "density": {"method": "The volume that VASP's r²SCAN+rVV10 gave after the learned potential's quench.", "known_error": "It was about 4% under the measured density in 32 chalcogenide glasses and films.", "g_per_cm3": 4.39}, "thermal_conductivity": {"method": "Calculated by the harmonic theory of Allen and Feldman, in r²SCAN+rVV10 without spin, by our plane-wave PAW DFT code. That relaxed each cell's atoms again at its volume, to 0.003 eV/Å, and found its force constants by perturbation theory, at 300 eV and Γ. They were interpolated to 4×4×4 wavevectors, with the long-ranged forces of the Born charges. Those forces are left out in cell 1, where the filled and empty levels at that k-point, which may be a defect's, lie within 0.5 eV, and the levels there are smeared by 0.05 eV. A mode's diffusivity sums its couplings to the others by the heat flux, and we gave that sum's delta function a Gaussian's standard deviation of 0.36 to 0.38 meV, which is four spacings of the lower half of the modes. The modes have Bose–Einstein statistics, and the structure is frozen at every temperature. Anharmonicity, the long free paths of sound waves, any electrons' heat and a film's interfaces are left out.", "known_error": "It usually reads low, and it failed its check on changes. For about 35 chalcogenide glasses and films at room temperature, it gave a median of about 0.75 of the measured value, and 0.6 to 1.15 for eight in ten. Most bulk selenides read about 0.7, as did Ge₂Sb₂Te₅, the best-measured film, while one laboratory's films and two Te-rich glasses mostly read high. It followed the changes among bulk Ge–Ga–Se glasses, but among like tellurides it did worse than assuming none. Other temperatures are unchecked, and many such glasses soften or crystallise below 600 K.", "numerical_tests": "In tests on about ten chalcogenide cells, another k-point moved the value at 300 K by up to 4%, and the recommended 500 eV by about 1% at most. Leaving out the Born charges' forces lowered it by 2 to 6%. VASP's force constants, with our own sum, gave 7% more in one cell. Twice the atoms moved GeSe₂'s by −1 ± 3%.", "cautions": ["Some of these results are doubtful; see the notes after them."], "at_300_k_w_per_m_k": 0.149, "its_standard_error_over_the_cells": 0.004, "by_cell_at_300_k_w_per_m_k": {"1": 0.151, "2": 0.155, "3": 0.147, "4": 0.144, "5": 0.162, "6": 0.133}, "thermal_diffusivity_at_300_k_mm2_per_s": 0.111, "by_temperature_w_per_m_k": {"100 K": 0.134, "150 K": 0.142, "200 K": 0.146, "250 K": 0.147, "300 K": 0.149, "400 K": 0.15, "500 K": 0.15, "600 K": 0.15}, "notes_on_the_results": {"cautions": ["In cells 1, 3 and 6, some interpolated modes away from Γ are imaginary, and are left out."]}}, "minimum_thermal_conductivity": {"method": "Cahill and Pohl's formula, for comparison, with the speeds of sound from Voigt's averages of VASP's r²SCAN+rVV10 elastic constants. For those a learned potential proposed how the ions follow a strain.", "known_error": "It reads high. For about 35 chalcogenides, the value at 300 K was a median 1.3 times the measured one, and 1.1 to 2.1 for eight in ten. Such cells' Young's moduli average about 14% under the measured ones, so the speeds are probably a little low.", "longitudinal_and_transverse_speeds_km_per_s": [2.14, 1.14], "at_300_k_w_per_m_k": 0.26, "at_high_temperature_w_per_m_k": 0.26}, "thermodynamics": {"method": "Our harmonic sums over the same r²SCAN+rVV10 modes of our DFT code, at constant volume.", "known_error": "They weren't checked against measurements. They leave out anharmonicity, expansion, the glass transition and the configurational entropy.", "heat_capacity_j_per_g_k": {"100 K": 0.227, "150 K": 0.268, "200 K": 0.288, "250 K": 0.299, "300 K": 0.305, "400 K": 0.312, "500 K": 0.315, "600 K": 0.317}, "vibrational_entropy_at_300_k_j_per_k_and_mole_of_atoms": 42.7, "zero_point_energy_mev_per_atom": 25.6}, "vibrations": {"method": "Our sums over the same harmonic r²SCAN+rVV10 modes and Allen–Feldman diffusivities of our DFT code, with the cells pooled. A participation ratio is 1 where all atoms share a mode's energy equally.", "known_error": "They weren't checked against measurements. In four cells of various glasses, VASP's wavenumbers agreed within about 5 cm⁻¹ (root mean square). So small a cell describes the lowest band poorly, and overstates a localised mode's participation ratio.", "columns": ["per cent of the modes", "their mean diffusivity in mm²/s", "per cent of the conductivity at 300 K", "their mean participation ratio at Γ", "per cent of the infrared intensity at Γ, by the Born charges of cells 2, 3, 4, 5 and 6"], "by_wavenumber_per_cm": {"0 to 20": [3.6, 0.41, 13.9, 0.44, 0.4], "20 to 40": [9.9, 0.263, 24.7, 0.49, 1.3], "40 to 60": [11.2, 0.186, 19.7, 0.47, 2.5], "60 to 80": [10.5, 0.141, 13.9, 0.45, 2.5], "80 to 100": [9.5, 0.105, 9.4, 0.41, 3.1], "100 to 120": [8.8, 0.077, 6.3, 0.34, 3.6], "120 to 140": [5.8, 0.04, 2.2, 0.24, 3.0], "140 to 160": [2.5, 0.01, 0.2, 0.11, 0.9], "160 to 180": [0.3, 0.004, 0.0, 0.04, 1.0], "180 to 200": [2.1, 0.024, 0.4, 0.07, 13.7], "200 to 220": [6.4, 0.036, 2.0, 0.17, 27.6], "220 to 240": [9.5, 0.037, 3.0, 0.24, 20.4], "240 to 260": [9.6, 0.029, 2.4, 0.22, 10.8], "260 to 280": [9.2, 0.025, 1.9, 0.18, 7.7], "280 to 300": [1.2, 0.008, 0.1, 0.07, 1.3], "300 to 320": [0.1, 0.002, 0.0, 0.02, 0.3]}}, "dielectric_response": {"method": "Perturbation theory in r²SCAN+rVV10 by our DFT code, on one shifted k-point, with the ions' part from the harmonic modes at Γ. One soft mode can dominate that part in a cell, so these are medians over cells 2, 3, 4, 5 and 6.", "known_error": "These weren't checked against measurements, and defect levels in a quenched cell's gap can inflate them. In 99 chalcogenide cells the electronic constant was a median 6% above that of a method in VASP, and the static one 9%. In cells 3 and 5, the program warned that the k-points may be too few for this response.", "electronic_dielectric_constant": 8.29, "static_dielectric_constant": 11.7, "mean_born_charges_e": {"As": 1.81, "Se": -0.81}}, "run_times": ["r²SCAN+rVV10 relaxation, perturbation theory and Allen–Feldman sums in our DFT code (97 atoms): 863 s on 16 vCPUs (AMD EPYC).", "r²SCAN+rVV10 relaxation, perturbation theory with a field and Allen–Feldman sums in our DFT code, 5 runs (97 to 103 atoms): 1,231 to 1,404 s each on 16 vCPUs (AMD EPYC)."]}